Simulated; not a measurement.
{"formula": "NdNiGa2", "space_group": "Cmmm", "property": "relaxed structure and formation energy", "method": {"name": "r²SCAN", "program": "our DFT code", "known_error": "On compounds of trivalent lanthanides with 4f in the core in our tests, it missed measured volumes by 1.5% and five formation enthalpies by 0.1 eV per atom on average. Its competing phases and elements may have used one too. Put on one zero, their energies agreed within 0.13 meV per atom in nine of ten, but about one magnetic run in fifty ended in another state."}, "notes": ["The hull is built from a list of measured and predicted phases of these elements, in the same method. Most of those were relaxed by a learned potential and then loosely by DFT, which in a few left the potential's cell as it was.", "The states at the Fermi level are averaged over about 0.1 eV.", "A label such as Ga1 counts that element's sites, in the structure's order.", "The formation energy is relative to double hcp Nd, ferromagnetic fcc Ni and α-Ga.", "Nd is calculated as trivalent, with its 4f electrons held in the core, so their moment and levels are left out. Its PAW file is pslibrary's, regenerated with an added f projector that was set by agreement with VASP.", "Holding 4f in the core leaves false steps in formation energy from one lanthanide to the next. The energy above the hull mostly cancels these steps. A frozen 4f shell overstates the lanthanides' contraction. In our r²SCAN tests against measured cells, insulators' volumes were typically 2% too large with Pr or Nd and 1 to 2% too small with Dy to Tm, against 0.5% too large with Y, La or Lu."], "caution": "Some of these results are doubtful; see the notes after them.", "structure": {"cell": {"a": 4.175, "b": 17.401, "c": 4.158}, "sites": [["Nd", "4i", 0, 0.358, 0], ["Ni", "4j", 0, 0.0724, 0.5], ["Ga", "2a", 0, 0, 0], ["Ga", "2c", 0.5, 0, 0.5], ["Ga", "4j", 0, 0.2092, 0.5]], "relaxed_in": "r²SCAN", "before_relaxation": {"source": "a measured one from the Crystallography Open Database", "space_group": "Cmmm", "cell": {"a": 4.192, "b": 17.564, "c": 4.133}, "sites": [["Nd", "4i", 0, 0.364, 0], ["Ni", "4j", 0, 0.084, 0.5], ["Ga", "2a", 0, 0, 0], ["Ga", "2c", 0.5, 0, 0.5], ["Ga", "4j", 0, 0.212, 0.5]]}}, "values": {"formation_energy_eV_per_atom": -0.688, "energy_above_hull_meV_per_atom": 0, "band_gap_eV": 0.0, "states_at_fermi_level_per_eV_per_atom": 0.56, "unenhanced_sommerfeld_coefficient_mJ_per_K2_per_mol_of_atoms": 1.32, "density_g_per_cm3": 7.53, "volume_Å3_per_atom": 18.88, "magnetic_order_without_4f_moments": "none", "dimensions_of_bonding": 3, "is_polar": false, "nearest_neighbours_Å": {"Ni–Ga": 2.38, "Nd–Ga": 3.17}, "neighbours": {"Nd": "10 Ga (4 at 3.17, 4 at 3.23 and 2 at 3.32 Å) and 4 Ni at 3.19 Å", "Ni": "5 Ga (1 at 2.38, 2 at 2.43 and 2 at 2.44 Å), 1 Ni at 2.52 Å and 4 Nd at 3.19 Å", "Ga1": "4 Ni at 2.43 Å, 4 Ga at 2.95 Å and 4 Nd at 3.23 Å", "Ga2": "4 Ni at 2.44 Å, 4 Ga at 2.95 Å and 4 Nd at 3.23 Å", "Ga3": "1 Ni at 2.38 Å, 2 Ga at 2.52 Å and 6 Nd (4 at 3.17 and 2 at 3.32 Å)"}, "lowest_mixture_of_other_formulas": [{"formula": "NdGa2", "space_group": "P6/mmm", "share_of_atoms": 0.5, "formation_energy_eV_per_atom": -0.815, "structure_is_from": "the Materials Project"}, {"formula": "NdNi3Ga2", "space_group": "P-62m", "share_of_atoms": 0.5, "formation_energy_eV_per_atom": -0.521, "structure_is_from": "the Materials Project"}], "energy_above_that_mixture_meV_per_atom": -20}, "measured": ["Measured at an unlisted temperature: a = 4.192 Å, b = 17.564 Å and c = 4.133 Å (Dopovidi Akademii Nauk Ukrains'koi RSR, Seriya A: Fiziko-Matematichni Ta Tekhnichni Nauki 44, 69, 1982; COD 1523732). The relaxed volume is 0.7% smaller. In the measured cell, the relaxed fractional coordinates put every atom within 0.21 Å of its measured place. One Ga atom's nearest Ni in the measured crystal lies at 2.25 Å, and in the relaxed one those two lie 2.38 Å apart. One Nd atom's 4 nearest Ni in the measured crystal lie at a mean of 3.08 Å, and in the relaxed one the same atoms lie at a mean of 3.19 Å. Either the calculation or the measurement may be at fault, since published coordinates are often much less sure than the cell.", "Measured: volume 19.02 Å³/atom (diffraction)."], "notes_on_the_results": {"notes": ["DFT reaches this structure both by itself and after a learned potential has taken the relaxation's first steps. No distortion of lower symmetry was looked for, except any that an order of spins or orbitals brings, so the crystal may be unstable against one.", "Learned potentials relaxed some other structures of this formula and put them higher, and DFT didn't calculate them, so one may still be lower. The nearest is in space group Cmcm, and is estimated to lie about 35 meV per atom higher.", "The relaxed crystal is itself among the listed phases, one from the Materials Project, and the Materials Project or the COD lists a sample in its space group.", "No lower state came from starting with parallel or opposed spins."]}, "run_times": {"relaxation_and_ground_state": ["Our DFT code, r²SCAN single point, 10 runs (8 atoms): from 9 s (64 k-points, spin-polarised) to 25 s (200 k-points, spin-polarised, light settings) on 4 vCPUs (AMD EPYC), summing to 2.3 min.", "Our DFT code, r²SCAN single point, 4 runs (16 atoms, spin-polarised, light settings): from 11 s to 14 s (both of those: 144 k-points) on 16 vCPUs (AMD EPYC), summing to 50 s.", "Our DFT code, r²SCAN relaxation, 2 runs (8 atoms, 5 steps): 7 s (270 k-points) and 17 s (576 k-points) on 16 vCPUs (AMD EPYC).", "Our DFT code, r²SCAN relaxation (8 atoms, 100 k-points, 5 steps): 15 s on 4 vCPUs (AMD EPYC).", "Our DFT code, r²SCAN single point with band energies (8 atoms, 320 k-points, bands at 257 k-points): 11 s on 16 vCPUs (AMD EPYC).", "Together these used 33 vCPU-minutes."]}}